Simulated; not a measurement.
{"formula": "CuInTeS", "space_group": "I2_12_12_1", "property": "quasiparticle band gap", "method": {"name": "G₀W₀ from HSE06 with the DFT code's correction for the incomplete basis, without phonons or spin–orbit coupling, but for the values that name the coupling", "program": "The DFT code, with the basis correction from", "known_error": "In our tests on 40 compounds of Cu, G₀W₀ from HSE06 with the basis correction and the self-energy's diagonal alone missed 27 measured band gaps by 0.2 eV on average (by 5% in the median) and by 0.9 at worst, and was too wide in 20 and too narrow in 7. It lay from 0.15 eV above to 0.96 eV above the 13 measured optical gaps, which excitons can lower, and differed from them by 14% in the median. Spin–orbit coupling was included in 1 of those tests."}, "notes": ["For the gap with spin–orbit coupling, each band edge is moved as the coupling moves it in r²SCAN.", "The remaining notes are on the crystal's structure and ground state.", "The ground state's two gaps alone don't show whether spin–orbit coupling has inverted the bands."], "values": {"band_gap_eV": 1.07, "gap_type": "direct", "valence_top_at": "Γ", "conduction_bottom_at": "Γ", "least_direct_gap_eV": 1.07, "numerical_error_eV": 0.25, "quasiparticle_weight_at_valence_top": 0.76, "quasiparticle_weight_at_conduction_bottom": 0.79, "gap_between_the_same_states_in_HSE06_eV": 0.81, "gap_between_the_same_states_with_bare_exchange_eV": 6.6, "band_gap_with_spin_orbit_eV": 0.98, "least_direct_gap_with_spin_orbit_eV": 0.98}, "structure": {"cell": {"a": 5.834, "b": 5.889, "c": 11.711}, "sites": [["Cu", "4c", 0, 0.25, 0.1512], ["In", "4c", 0, 0.25, 0.6344], ["Te", "4b", 0.25, 0.4557, 0], ["S", "4a", 0.2295, 0, 0.25]], "relaxed_in": "r²SCAN+rVV10", "starting_structure": "a calculated one, made by putting other elements into a structure from the Materials Project or the Crystallography Open Database and relaxing it with the learned potential PET-OMat"}, "ground_state": {"method": "r²SCAN+rVV10", "program": "dft", "energy_above_hull_meV_per_atom": 47, "band_gap_eV": 0.21, "band_gap_with_spin_orbit_eV": 0.12, "magnetic_order": "none"}, "notes_on_the_results": {"notes": ["On 64 k-points, with the screening and the empty bands cut off at 100 eV, G₀W₀'s gap is an unconverged 0.80 eV between the final edge states. Extrapolating the mesh, from 32 and 64 points, changes that by +0.04 eV. The DFT code's own correction for the incomplete basis, taken from two further runs on that finer mesh, one without it and one with it and with the program's own choice of bands and screening cutoff, changes it by +0.23 eV. The numerical error is about ±0.25 eV, mostly from the basis. The basis's share of that error isn't measured for this crystal, but is taken as 40% of the correction, and at least 0.25 eV.", "The compact d levels of Cu converge very slowly with the basis in GW, so where they form a band edge, the gap rests on the DFT code's correction for that basis, and may be off by a few tenths of an eV.", "With the coupling, r²SCAN's least direct gap is 0.15 eV. Its bands are taken not to be inverted, since the states on the gap's two sides don't exchange their weights on the elements.", "As is usual, this G₀W₀ takes only the self-energy's diagonal, and linearises the quasiparticle equation. The weights Z are from the runs without the basis correction.", "The DFT code gives the quasiparticle levels and their correction for the basis, and our own scripts extrapolate them in k-points and interpolate them onto a denser mesh of k-points."]}, "run_times": {"this_property": ["G₀W₀@HSE06 quasiparticle energies with their ground state, 2 runs (8 atoms, 511 bands, 100 eV screening cutoff): 23 s (32 k-points) and 69 s (4×4×4 k-mesh) on 16 vCPUs (AMD EPYC).", "r²SCAN+rVV10 single point with band energies (8 atoms, 128 k-points, bands at 16 k-points): 15 s on 4 vCPUs (AMD EPYC).", "G₀W₀@HSE06 quasiparticle energies without the basis correction, with their ground state (8 atoms, 4×4×4 k-mesh, 511 bands, 100 eV screening cutoff): 13 min on 4 vCPUs (Intel Xeon).", "G₀W₀@HSE06 quasiparticle energies with the basis correction, with their ground state (8 atoms, 4×4×4 k-mesh, 318 bands, 100 eV screening cutoff): 10 min on 4 vCPUs (Intel Xeon).", "r²SCAN single point, 2 runs (8 atoms): 9 s (48 k-points) and 22 s (200 k-points) on 4 vCPUs (Intel Xeon).", "r²SCAN single point with band energies, 2 runs (8 atoms, 128 k-points): 9 s (bands at 4 k-points) and 43 s (bands at 115 k-points) on 4 vCPUs (Intel Xeon).", "r²SCAN+SOC single point with band energies, 2 runs (8 atoms, 75 k-points): 11 s (bands at 8 k-points) and 17 s (with a search for the band edges over many further k-points) on 16 vCPUs (AMD EPYC).", "r²SCAN single point with band energies (8 atoms, 75 k-points, bands at 8 k-points): 11 s on 4 vCPUs (AMD EPYC).", "Together these used 2.2 vCPU-hours."]}}